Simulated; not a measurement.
{"formula": "Fe2RuGe", "space_group": "F-43m", "property": "optical response and colour of a metal", "method": {"name": "r²SCAN", "program": "dft", "known_error": "In our tests on 21 metals, its reflectance near 633 nm missed the measured one by 4 percentage points in the median, but by 19 to 28 in copper, TiN and AuAl₂, and in an earlier test by 38 in VN."}, "notes": ["The spectrum is that of independent particles, without local fields or spin–orbit coupling. The free electrons' damping isn't calculated, but taken as 0.1 eV. The transitions between bands are smeared by 0.1 eV, and their lifetimes, which would smooth peaks and dips, are left out.", "A reflectance is a flat surface's at normal incidence, and the colour is that of its mirror reflection in daylight. They and ε are means over polarisations. The film is free-standing and has that mean ε, and the sunlight is AM1.5G. The sphere is far smaller than the wavelength, and a value for a range is a mean over photon energy. The dip is the lowest clear local minimum from 390 to 750 nm, and its place is only rough.", "These are the figures of the magnetic order that is given, and can change much with that order. The plasma energy and colour can be far off if the moments are false.", "The lowest plasmon is taken as the first energy at which ε₁ rises through zero with an ε₂ under 2, or under 5 if that zero is sharp. The strongest peak of energy loss can lie far higher. Over 8 eV ε₁ often grazes zero, so the plasmon can be many eV wide, and another zero could have counted. Its energy hasn't been tested against measurement.", "The remaining notes are on the crystal's structure and ground state.", "r²SCAN puts the magnetic metals Cr, Fe and Co too low in energy beside many of their compounds, so one that has been made can seem unstable, most of all where that element is among its competing phases.", "r²SCAN can give a metal moments that are too large, or that the real one lacks, and can choose the wrong order."], "structure": {"cell": {"a": 5.866}, "sites": [["Fe", "4a", 0, 0, 0], ["Fe", "4c", 0.25, 0.25, 0.25], ["Ru", "4b", 0.5, 0.5, 0.5], ["Ge", "4d", 0.75, 0.75, 0.75]], "relaxed_in": "r²SCAN", "starting_structure": "a calculated one from the Open Quantum Materials Database"}, "values": {"unscreened_plasma_energy_of_free_electrons_eV": 4.92, "lowest_plasmon_eV": 9.0, "interband_onset_eV": null, "reflectance_percent": {"450 nm": 46, "550 nm": 60, "633 nm": 66, "650 nm": 65}, "permittivity_at_633_nm": {"ε1": -4.6, "ε2": 39}, "dip_in_reflectance": {"wavelength_nm": 430, "reflectance_percent": 44}, "interband_ε2": {"0.5 eV": 28, "0.75 eV": 20, "1 eV": 21, "1.25 eV": 22, "1.5 eV": 16, "2 eV": 34, "3 eV": 19, "5 eV": 8.7}, "plasmonic_quality_−ε1/ε2_at_633_nm": 0.12, "colour_CIELAB": {"L*": 82, "a*": -1, "b*": 12, "C*": 12}, "sunlight_absorbed_by_an_opaque_piece_percent": 43, "daylight_through_a_10_nm_film_percent": 18, "absorption_of_a_small_sphere_in_water_um2_per_um3": {"400 to 700 nm": 13, "700 to 1350 nm": 4.4}, "mean_interband_ε2_from_800_to_2500_nm": 21}, "ground_state": {"method": "r²SCAN", "program": "dft", "energy_above_hull_meV_per_atom": 57, "magnetic_order": "ferromagnetic"}, "notes_on_the_results": {"notes": ["The mean ε₁ first rises through zero at 0.93 eV, but with an ε₂ of 21 that is too damped to count as a plasmon. The lowest zero that is sharp, or has little loss, is the plasmon at 9.00 eV.", "Up to 8 eV, the mean ε₂ of the transitions between bands has local peaks of 26 at 1.1 eV, 44 at 1.9 eV and 21 at 3.1 eV. It is already over 1 at 0.3 eV, the lowest energy that is looked at, so no onset is given. A clear window, in which it stays under 1 just above the plasmon, is looked for only where the plasmon lies under 5 eV.", "Between 0.5 and 5 eV, a small sphere of it in water absorbs with its most prominent peak at 2.68 eV, where its cross-section for each volume is 19 μm² per μm³ and ε is −0.21 + 14i. By 5 eV that cross-section has risen further, to 55. The sphere's plasmon needs ε₁ near −3.5 and a small ε₂."]}, "run_times": {"this_property": ["r²SCAN single point with independent-particle optics (4 atoms, 16×16×16 k-mesh, 67 bands, k·p interpolation between the k-points, spin-polarised): 1.8 min on 4 vCPUs (Intel Xeon)."]}}